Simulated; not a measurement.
{"formula": "Ga3AlP4", "space_group": "I-42m", "property": "surface energy and band edges", "of": {"face": "(0 0 1)", "termination": "half a plane of Ga, with 2 P at 1.37 Å beneath it as cut"}, "method": {"name": "r²SCAN on a slab, with HSE06 for the band edges that are marked so", "program": "dft", "known_error": "In our tests on ten faces, ionisation energies were on average 0.4 eV off in HSE06 and 0.8 in r²SCAN, and up to 1.1 and 1.7 too low (MgO), and seven faces' affinities 0.3 and 0.4 eV off on average, and up to 0.9 and 1.2; the surface energy is untested."}, "notes": ["The band edges are the crystal's own, and leave out the face's states in the gap.", "The cut leaves half of one plane on each side, and a face that ends in a whole plane can have very different values.", "The cut breaks 13.4 Ga–P (2.36 Å) bonds per nm², for the two new faces together.", "The slab is bare and stoichiometric. A learned potential (PET-OMat) chose its cut and starting positions, from which r²SCAN relaxed it, with its middle held. A reconstruction may have been missed.", "The remaining notes are on the crystal's structure and ground state.", "The gap in r²SCAN is typically 20 to 30% too narrow, by our tests."], "caution": "Some of these results are doubtful; see the notes after them.", "values": {"surface_energy_J_per_m2": 1.24, "ionisation_energy_eV": 5.23, "electron_affinity_eV": 3.34, "ionisation_energy_hse06_eV": 5.43, "electron_affinity_hse06_eV": 3.14, "gap_at_face_eV": 1.24, "empty_surface_states_below_conduction_bottom_eV": 0.65, "tensile_surface_stress_averaged_over_directions_N_per_m": -0.1, "outer_atoms_move_out_from_slab_middle_A": {"Ga": -1.09}}, "structure": {"cell": {"a": 5.459, "c": 10.918}, "sites": [["Ga", "2a", 0, 0, 0], ["Ga", "4d", 0, 0.5, 0.25], ["Al", "2b", 0, 0, 0.5], ["P", "8i", 0.2503, 0.2503, 0.375]], "relaxed_in": "r²SCAN", "starting_structure": "a calculated one from the Alexandria database", "slab": {"atoms": 32, "thickness_A": 21.8, "surface_cell": {"a": 5.46, "b": 5.46, "gamma": 90.0}}}, "ground_state": {"method": "r²SCAN", "program": "dft", "energy_above_hull_meV_per_atom": 3, "magnetic_order": "none"}, "notes_on_the_results": {"notes": ["Relaxing moves Ga atoms by up to 1.1 Å, so the values are of a face that has rearranged, and may no longer end as it was cut."]}, "run_times": {"this_property": ["The learned potential PET-OMat, first guess at the structure, which DFT may not use (8 atoms): 8 s on 4 vCPUs (AMD EPYC).", "The learned potential PET-OMat, screening and relaxations of candidate slabs, 3 runs (at most 128 atoms): from 36 s (1 face) to 3.3 min (13 faces) on 16 vCPUs, summing to 4.5 min.", "r²SCAN single point, 3 runs (cell with vacuum): from 13 s (40 atoms, 9 k-points) to 50 s (72 atoms, 8 k-points) on 16 vCPUs (AMD EPYC), summing to 78 s.", "r²SCAN single point, 10 runs: from 10 s (8 atoms, 63 k-points) to 1.7 min (48 atoms, 8 k-points, cell with vacuum) on 4 vCPUs, summing to 4.1 min.", "r²SCAN relaxation in a fixed cell, 6 runs (cell with vacuum): from 7 s (24 atoms, 9 k-points, 4 steps) to 43 s (72 atoms, 6 k-points, 6 steps) on 16 vCPUs (AMD EPYC), summing to 1.8 min.", "r²SCAN single point with band energies, 3 runs (cell with vacuum): from 28 s (32 atoms, 16 k-points, bands at 28 k-points) to 1.7 min (72 atoms, 8 k-points, bands at 18 k-points) on 16 vCPUs (AMD EPYC), summing to 2.6 min.", "r²SCAN single point with band energies (8 atoms, 75 k-points, bands at 1 k-point): 3 s on 4 vCPUs (AMD EPYC).", "HSE06 single point with band energies (8 atoms, 75 k-points, bands at 3 k-points): 17 s on 16 vCPUs (AMD EPYC).", "HSE06 single point, 3 runs (cell with vacuum): from 82 s (24 atoms, 4 k-points) to 4.3 min (48 atoms, 3 k-points) on 16 vCPUs (AMD EPYC), summing to 8.4 min.", "Together these used 5.3 vCPU-hours.", "These runs were for 3 cuts of its faces together."]}}